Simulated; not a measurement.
{"formula": "Cs3In2Br9", "space_group": "P6_3/mmc", "property": "surface energy and band edges", "of": {"face": "(1 0 -1 1)", "termination": "Br (out of CsBr), with Cs (out of CsBr) at 1.10 Å and Cs2Br6 at 2.13 Å beneath it as cut"}, "method": {"name": "r²SCAN+rVV10 on a slab, with HSE06 for the band edges that are marked so", "program": "dft", "known_error": "In our tests on ten faces, ionisation energies were on average 0.4 eV off in HSE06 and 0.8 in r²SCAN, and up to 1.1 and 1.7 too low (MgO), and seven faces' affinities 0.3 and 0.4 eV off on average, and up to 0.9 and 1.2; the surface energy is untested."}, "notes": ["The band edges are the crystal's own, and leave out the face's states in the gap.", "The cut isn't flat, but goes round some atoms.", "The cut breaks 16.7 Cs–Br (3.83 to 4.04 Å) bonds per nm², for the two new faces together.", "The slab is bare and stoichiometric. A learned potential (PET-OMat) chose its cut and starting positions, from which r²SCAN+rVV10 relaxed it, with its middle held. A reconstruction may have been missed.", "The remaining notes are on the crystal's structure and ground state.", "The gap of a halide in r²SCAN+rVV10 is typically 25 to 35% too narrow, by our tests."], "structure": {"cell": {"a": 7.658, "c": 19.155}, "sites": [["Cs", "2b", 0, 0, 0.25], ["Cs", "4f", "1/3", "2/3", 0.0768], ["In", "4f", "1/3", "2/3", 0.6528], ["Br", "6h", 0.5073, 0.0146, 0.25], ["Br", "12k", 0.1645, 0.329, 0.5853]], "relaxed_in": "r²SCAN+rVV10", "starting_structure": "a calculated one from the Materials Cloud three-dimensional crystals database, as copied in the data set Massive Atomic Diversity", "slab": {"atoms": 84, "thickness_A": 18.8, "surface_cell": {"a": 7.66, "b": 20.63, "gamma": 79.3}}}, "values": {"surface_energy_J_per_m2": 0.22, "ionisation_energy_eV": 6.45, "electron_affinity_eV": 3.73, "ionisation_energy_hse06_eV": 6.93, "electron_affinity_hse06_eV": 3.49, "gap_at_face_eV": 2.5, "filled_surface_states_above_valence_top_eV": 0.22, "tensile_surface_stress_averaged_over_directions_N_per_m": 0.0, "outer_atoms_move_out_from_slab_middle_A": {"Br": 0.04}}, "ground_state": {"method": "r²SCAN+rVV10", "program": "dft", "energy_above_hull_meV_per_atom": 0, "magnetic_order": "none"}, "run_times": {"this_property": ["The learned potential PET-OMat, first guess at the structure, which DFT may not use (28 atoms): 11 s on 4 vCPUs (AMD EPYC).", "The learned potential PET-OMat, screening and relaxations of candidate slabs, 4 runs: from 33 s (at most 128 atoms, 1 face) to 12 min (at most 128 atoms, 12 faces) on 16 vCPUs, summing to 22 min.", "r²SCAN+rVV10 relaxation in a fixed cell, 6 runs (cell with vacuum): from 14 s (28 atoms, 9 k-points, 5 steps) to 65 s (84 atoms, 3 k-points, 6 steps) on 16 vCPUs (AMD EPYC), summing to 4.0 min.", "r²SCAN+rVV10 single point, 5 runs (28 atoms): from 13 s (4 k-points, cell with vacuum) to 45 s (24 k-points) on 4 vCPUs (AMD EPYC), summing to 2.3 min.", "r²SCAN+rVV10 single point, 7 runs (cell with vacuum): from 16 s (56 atoms, 9 k-points) to 54 s (84 atoms, 6 k-points) on 16 vCPUs (AMD EPYC), summing to 3.5 min.", "r²SCAN+rVV10 single point with band energies, 3 runs (cell with vacuum): from 26 s (56 atoms, 9 k-points, bands at 7 k-points) to 2.2 min (84 atoms, 6 k-points, bands at 10 k-points) on 16 vCPUs (AMD EPYC), summing to 4.3 min.", "r²SCAN+rVV10 single point with band energies (28 atoms, 18 k-points, bands at 1 k-point): 24 s on 4 vCPUs (AMD EPYC).", "HSE06 single point with band energies (28 atoms, 9 k-points, bands at 1 k-point): 24 s on 32 vCPUs (AMD EPYC).", "HSE06 single point, 3 runs (cell with vacuum): from 18 s (28 atoms, 4 k-points) to 2.2 min (56 atoms, 2 k-points) on 16 vCPUs (AMD EPYC), summing to 4.1 min.", "Together these used 11 vCPU-hours.", "These runs were for 3 cuts of its faces together."]}}